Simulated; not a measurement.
{"formula": "SrLaMnNbO6", "space_group": "Pc", "property": "electric field gradients and quadrupole couplings", "method": {"name": "r²SCAN+U (U = 1.7 eV on Mn)", "program": "dft", "known_error": "In our tests on 74 crystals, none a known magnet or with a U, 83 quadrupole couplings lay typically 10% from the measured ones, but small ones can be far off, and in four salts with nearly degenerate d orbitals Fe's Mössbauer splittings were mostly 1.6 to 3 times too large."}, "notes": ["The gradients are for atoms at rest. Vzz is the tensor's principal value of largest size. A coupling is the size of eQVzz/h, for the isotope's tabulated quadrupole moment Q (Stone, IAEA, INDC(NDS)-0833, 2021). A site's number counts its element's sites in the structure's order.", "The gradients are those of the magnetic state, whose order, uneven filling of the orbitals or slight distortion can give a site a gradient or an asymmetry that the structure's symmetry forbids. Where it makes a site's atoms differ, the largest is given. An NQR line leaves out the hyperfine field of that order, which would split it.", "The remaining notes are on the crystal's structure and ground state.", "In our tests on oxides of divalent Mn or Ni, the gap in r²SCAN with a U was mostly too narrow, by up to 1.8 eV.", "r²SCAN+U can choose the wrong magnetic order, or give one to a crystal that really has none."], "caution": "Some of these results are doubtful; see the notes after them.", "structure": {"cell": {"a": 5.677, "b": 5.791, "c": 9.856, "beta": 125.14}, "sites": [["Sr", "2a", 0, 0.213, 0], ["La", "2a", 0.4795, 0.298, 0.4974], ["Mn", "2a", 0.2411, 0.2454, 0.7497], ["Nb", "2a", 0.7423, 0.2465, 0.2502], ["O", "2a", 0.0763, 0.0562, 0.2983], ["O", "2a", 0.4302, 0.4509, 0.2134], ["O", "2a", 0.5091, 0.0391, 0.7026], ["O", "2a", 0.5792, 0.2791, 0.0122], ["O", "2a", 0.8869, 0.2251, 0.4903], ["O", "2a", 0.994, 0.4798, 0.7977]], "relaxed_in": "r²SCAN+U (U = 1.7 eV on Mn)", "starting_structure": "a calculated one from the Materials Project"}, "values": {"sites": {"Sr": {"Vzz_1e21_V_per_m2": -4.79, "asymmetry": 0.39, "isotope": "87Sr", "quadrupole_coupling_size_MHz": 35.3, "highest_NQR_line_MHz": 5.81}, "La": {"Vzz_1e21_V_per_m2": -10.5, "asymmetry": 0.35, "isotope": "139La", "quadrupole_coupling_size_MHz": 52.4, "highest_NQR_line_MHz": 11.1}, "Mn": {"Vzz_1e21_V_per_m2": -0.59, "asymmetry": 0.86, "isotope": "55Mn", "quadrupole_coupling_size_MHz": 4.68, "highest_NQR_line_MHz": 1.27}, "Nb": {"Vzz_1e21_V_per_m2": -1.24, "asymmetry": 0.7, "isotope": "93Nb", "quadrupole_coupling_size_MHz": 9.58, "highest_NQR_line_MHz": 1.53}, "O1": {"Vzz_1e21_V_per_m2": 1.54, "asymmetry": 0.78, "isotope": "17O", "quadrupole_coupling_size_MHz": 0.951, "highest_NQR_line_MHz": 0.261}, "O2": {"Vzz_1e21_V_per_m2": -1.68, "asymmetry": 0.69, "isotope": "17O", "quadrupole_coupling_size_MHz": 1.04, "highest_NQR_line_MHz": 0.289}, "O3": {"Vzz_1e21_V_per_m2": 1.37, "asymmetry": 0.58, "isotope": "17O", "quadrupole_coupling_size_MHz": 0.847, "highest_NQR_line_MHz": 0.24}, "O4": {"Vzz_1e21_V_per_m2": -1.37, "asymmetry": 0.55, "isotope": "17O", "quadrupole_coupling_size_MHz": 0.849, "highest_NQR_line_MHz": 0.242}, "O5": {"Vzz_1e21_V_per_m2": 1.52, "asymmetry": 0.14, "isotope": "17O", "quadrupole_coupling_size_MHz": 0.942, "highest_NQR_line_MHz": 0.281}, "O6": {"Vzz_1e21_V_per_m2": -2.01, "asymmetry": 0.37, "isotope": "17O", "quadrupole_coupling_size_MHz": 1.24, "highest_NQR_line_MHz": 0.363}}}, "ground_state": {"method": "r²SCAN+U", "program": "dft", "energy_above_hull_meV_per_atom": 0, "magnetic_order": "antiferromagnetic"}, "notes_on_the_results": {"notes": ["By Löwdin's projections, Nb's d orbitals hold 3.09 electrons, and dxy + dx²−y² − (dxz + dyz)/2 − dz² is −0.02, with z along the axis of Vzz. These counts move charge from anions to cations, so they compare only between sites with like neighbours, and to about 0.03 electron. A positive imbalance makes Vzz more positive, but uneven p orbitals, which aren't counted, often outweigh it.", "Where the asymmetry is near 1, Vzz's sign and axis say little."]}, "run_times": {"this_property": ["r²SCAN+U single point with electric field gradients (40 atoms, 96 k-points, spin-polarised): 3.2 min on 16 vCPUs (AMD EPYC).", "r²SCAN+U single point (40 atoms, 96 k-points, spin-polarised): 4.4 min on 16 vCPUs (AMD EPYC).", "Together these used 2.0 vCPU-hours."]}}